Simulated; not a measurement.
{"formula": "Dy3InS6", "space_group": "Pnnm", "property": "orbital make-up of the electronic states", "method": {"name": "r²SCAN, with Löwdin's projections of the states", "program": "our DFT code", "known_error": "In our tests on 61 crystals, our DFT code and VASP agreed within 0.05 eV on a centre and 1 point on a share nine times in ten, but another choice of orbitals often changes a share by 10 to 60% of itself, and typically moves a centre by 0.1 eV, or by 0.3 for an early metal's d and 0.7 for a metal's p."}, "notes": ["Our DFT code projects the states on free atoms' orbitals, made orthogonal by Löwdin's method, and our own script averages over energy, so counts and shares are approximate.", "A shell's centre is the mean energy of the middle 80% of its filled states, over all its element's atoms, and its marks are the means around their 10% and 90% points. Its count includes its share of the bonds, so a formally empty shell has one too.", "Energies are from the valence-band top, and states are counted down to −17 eV. A shell may have gaps between its marks, so its centre is a mean and needn't be a level. Weight in a distant band can pull a mark far out, and the centre too.", "The shares of the highest filled and the lowest empty state are means over any states that are degenerate with them. Those within 0.3 eV can differ, since a flatter band nearby can outweigh that state.", "The rest of the states lies in shells that aren't named, such as most elements' outer s, or in no orbital, as between the atoms. Most metals' empty p shells aren't projected on, so their neighbours' counts and shares take in part of that weight.", "The d shell of Dy is wide enough to take in part of the neighbours' states, so its weight in the filled states can be too high.", "These states are calculated without spin–orbit coupling, which would split In 5p.", "The remaining notes are on the crystal's structure and ground state.", "Dy is calculated as trivalent, with its 4f electrons held in the core, so their moment and levels are left out. Its PAW file is pslibrary's, regenerated with an added f projector that was set by agreement with VASP.", "The gap in r²SCAN is typically 20 to 30% too narrow, by our tests."], "values": {"filled_shells": {"Dy 5d": {"electrons_per_atom": 1.8, "centre_eV": null, "lower_mark_eV": null, "upper_mark_eV": -1.1}, "In 5s": {"electrons_per_atom": 0.9, "centre_eV": -6.29, "lower_mark_eV": -12.9, "upper_mark_eV": -2.8}, "In 5p": {"electrons_per_atom": 1.6, "centre_eV": null, "lower_mark_eV": null, "upper_mark_eV": -1.6}, "S 3p": {"electrons_per_atom": 4.7, "centre_eV": -2.33, "lower_mark_eV": -4.3, "upper_mark_eV": -0.7}}, "shares_within_0.3_eV_of_the_valence_band_top_percent": {"S 3p": 91, "Dy 5d": 4, "In 5p": 1, "the rest": 3}, "shares_within_0.3_eV_of_the_conduction_band_bottom_percent": {"Dy 5d": 80, "S 3p": 10, "In 5s": 1, "the rest": 8}, "shares_of_the_highest_filled_state_percent": {"S 3p": 94, "Dy 5d": 3, "the rest": 3}, "shares_of_the_lowest_empty_state_percent": {"Dy 5d": 82, "S 3p": 9, "In 5s": 1, "the rest": 8}}, "structure": {"cell": {"a": 13.472, "b": 16.448, "c": 3.837}, "sites": [["Dy", "4g", 0.249, 0.107, 0], ["Dy", "4g", 0.3105, 0.854, 0], ["Dy", "4g", 0.4609, 0.2757, 0], ["In", "2a", 0, 0, 0], ["In", "2c", 0, 0.5, 0], ["S", "4g", 0.1125, 0.2538, 0], ["S", "4g", 0.1117, 0.8823, 0], ["S", "4g", 0.1821, 0.713, 0], ["S", "4g", 0.1922, 0.4794, 0], ["S", "4g", 0.4038, 0.5865, 0], ["S", "4g", 0.48, 0.1049, 0]], "relaxed_in": "r²SCAN", "starting_structure": "a calculated one from the Materials Project"}, "ground_state": {"method": "r²SCAN", "program": "our DFT code", "energy_above_hull_meV_per_atom": 5, "magnetic_order_without_4f_moments": "none"}, "notes_on_the_results": {"notes": ["Part of Dy 5d lies far down, among the s bands, which pull its lower mark down to −11.9 eV, and can pull its centre too, which comes out at −3.68 eV, so neither is given as a value.", "Part of In 5p lies far down, among the s bands, which pull its lower mark down to −12.6 eV, and can pull its centre too, which comes out at −6.37 eV, so neither is given as a value.", "The remaining notes are on the crystal's structure and ground state.", "The crystal's relaxation began in space group P2_12_12 with 40 atoms in the primitive cell, and ended within 0.03 Å of the higher symmetry of space group Pnnm."]}, "run_times": {"this_property": ["Our DFT code, r²SCAN single point with density of states (40 atoms, 63 k-points, 300-point k-mesh for the density of states): 5.0 min on 16 vCPUs (AMD EPYC)."]}}